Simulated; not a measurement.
{"formula": "TlBSe3", "space_group": "Cc", "property": "orbital make-up of the electronic states", "method": {"name": "r²SCAN, with Löwdin's projections of the states", "program": "our DFT code", "known_error": "In our tests on 61 crystals, our DFT code and VASP agreed within 0.05 eV on a centre and 1 point on a share nine times in ten, but another choice of orbitals often changes a share by 10 to 60% of itself, and typically moves a centre by 0.1 eV, or by 0.3 for an early metal's d and 0.7 for a metal's p."}, "notes": ["Our DFT code projects the states on free atoms' orbitals, made orthogonal by Löwdin's method, and our own script averages over energy, so counts and shares are approximate.", "A shell's centre is the mean energy of the middle 80% of its filled states, over all its element's atoms, and its marks are the means around their 10% and 90% points. Its count includes its share of the bonds, so a formally empty shell has one too.", "Energies are from the valence-band top, and states are counted down to −17 eV. A shell may have gaps between its marks, so its centre is a mean and needn't be a level. Weight in a distant band can pull a mark far out, and the centre too.", "The shares of the highest filled and the lowest empty state are means over any states that are degenerate with them. Those within 0.3 eV can differ, since a flatter band nearby can outweigh that state.", "The rest of the states lies in shells that aren't named, such as most elements' outer s, or in no orbital, as between the atoms.", "These states are calculated without spin–orbit coupling, which would split Se 4p and Tl 6p."], "caution": "The crystal's structure or ground state is in some doubt; see the notes after the results.", "values": {"filled_shells": {"Tl 6s": {"electrons_per_atom": 1.9, "centre_eV": -4.9, "lower_mark_eV": -6.2, "upper_mark_eV": -1.8}, "Tl 6p": {"electrons_per_atom": 0.9, "centre_eV": null, "lower_mark_eV": null, "upper_mark_eV": -1.0}, "B 2p": {"electrons_per_atom": 2.4, "centre_eV": null, "lower_mark_eV": null, "upper_mark_eV": -2.3}, "Se 4p": {"electrons_per_atom": 4.2, "centre_eV": -3.14, "lower_mark_eV": -6.8, "upper_mark_eV": -0.7}}, "shares_within_0.3_eV_of_the_valence_band_top_percent": {"Se 4p": 95, "Tl 6p": 2, "B 2p": 1, "Tl 6s": 1, "the rest": 2}, "shares_within_0.3_eV_of_the_conduction_band_bottom_percent": {"Se 4p": 56, "Tl 6p": 27, "B 2p": 3, "the rest": 14}, "shares_of_the_highest_filled_state_percent": {"Se 4p": 98, "the rest": 1}, "shares_of_the_lowest_empty_state_percent": {"Se 4p": 51, "Tl 6p": 31, "B 2p": 3, "the rest": 15}}, "structure": {"cell": {"a": 7.366, "b": 12.324, "c": 6.207, "beta": 116.77}, "sites": [["Tl", "4a", 0, 0.169, 0], ["B", "4a", 0.0341, 0.4774, 0.5981], ["Se", "4a", 0.208, 0.4481, 0.9583], ["Se", "4a", 0.2748, 0.066, 0.5415], ["Se", "4a", 0.4214, 0.1643, 0.9096]], "relaxed_in": "r²SCAN", "starting_structure": "a measured one from the Crystallography Open Database"}, "ground_state": {"method": "r²SCAN", "program": "our DFT code", "energy_above_hull_meV_per_atom": 5, "magnetic_order": "none"}, "notes_on_the_results": {"notes": ["Part of Tl 6p lies far down, among the s bands, which pull its lower mark down to −13.8 eV, and can pull its centre too, which comes out at −3.99 eV, so neither is given as a value.", "Part of B 2p lies far down, among the s bands, which pull its lower mark down to −13.8 eV, and can pull its centre too, which comes out at −6.09 eV, so neither is given as a value.", "The remaining notes are on the crystal's structure and ground state.", "An estimate puts this formula's other structure higher. It rests on a stored DFT result in our DFT code's r²SCAN+rVV10, shifted by a fit to the scale of our DFT code's r²SCAN. Only the shift depends on a structure that a learned potential relaxed.", "Without spin–orbit coupling, a narrow gap in r²SCAN of a compound of Sb, Te, Hg or Tl can be too wide as well as too narrow."]}, "run_times": {"this_property": ["Our DFT code, r²SCAN single point with density of states (10 atoms, 5×5×5 k-mesh, 10×10×10 k-mesh for the density of states): 46 s on 16 vCPUs (AMD EPYC)."]}}